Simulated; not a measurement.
{"formula": "MgAs2Se4", "space_group": "R-3m", "property": "refractive index and optical absorption", "method": {"name": "r²SCAN+rVV10 by independent particles, moved to HSE06's gap, without excitons, local fields, phonons or spin–orbit coupling", "program": "dft", "known_error": "In our tests on 54 crystals with direct gaps over 1.2 eV, it missed the refractive index measured below the gap by 3% on average, while Abbe numbers were about a quarter too high, and absorption near the edge was often only half the measured."}, "notes": ["Local fields would lower the index and the absorption most for light polarised perpendicular to its layers. In our tests on four layered semiconductors, that index less the one within the layers was 0.2 to 0.6 too high, so a large birefringence may be half the real one, and a small one many times too small or of the wrong sign.", "The onsets share the error of HSE06's gap. In our tests on 150 semiconductors to which it gave 1 to 4 eV, HSE06 missed the measured gap by 0.3 eV on average, and was up to about 1 eV too narrow in ionic ones."], "caution": "The crystal's structure or ground state is in some doubt; see the notes after the results.", "structure": {"cell": {"a": 3.814, "c": 37.584}, "sites": [["Mg", "3a", 0, 0, 0], ["As", "6c", 0, 0, 0.4227], ["Se", "6c", 0, 0, 0.1267], ["Se", "6c", 0, 0, 0.2917]], "relaxed_in": "r²SCAN+rVV10", "starting_structure": "a calculated one from the Alexandria database"}, "values": {"refractive_index_at_long_wavelengths": 4.02, "electronic_permittivity": 16.1, "refractive_index_at_589_nm": 5.34, "refractive_index_at_589_nm_by_polarisation": {"across c": 5.77, "along c": 4.48}, "birefringence_at_long_wavelengths": 0.416, "birefringence_at_589_nm": 1.286, "abbe_number": null, "onset_of_direct_absorption_at_1_per_μm_eV": 1.49, "onset_above_band_gap_eV": 0.35, "onset_of_direct_absorption_at_10_per_μm_eV": 1.79, "direct_absorption_at_589_nm_per_μm": 30, "efficiency_of_an_ideal_solar_cell_0.5_μm_thick_by_direct_absorption_percent": 25.0}, "ground_state": {"method": "r²SCAN+rVV10", "program": "dft", "energy_above_hull_meV_per_atom": 52, "magnetic_order": "none"}, "notes_on_the_results": {"notes": ["Every transition is moved up by 0.28 eV, which makes the least direct gap 1.20 eV, as in HSE06. The band gap in HSE06 is 1.14 eV, and without phonons nothing is absorbed between the two.", "The transition across r²SCAN+rVV10's least direct gap, at Γ, is weak: its Kane energy 2|p|²/m is 0.44 eV, as a mean over polarisations (0.00 across c and 1.3 along c). The first transition at that point whose mean Kane energy is 1 eV or more lies 0.81 eV higher.", "Some polarisation reaches 1 per μm at 1.32 eV, and at 1.50 eV all of them do, a spread of 0.18 eV. By axis, it is first reached at 1.50 eV across c and 1.32 eV along c.", "Up to 8 eV, the mean ε₂, smoothed, has peaks of 28 at 3.5 eV and 4.3 at 6.8 eV.", "Light of 589 nm lies above the direct gap, so the index there is the real part of a complex one, which we haven't tested and which can change fast with the wavelength. The mean index doesn't rise from 656 nm to 486, where it is 5.12 and 4.93, so it has no Abbe number.", "Sunlight (AM1.5G) offers 42.9 mA/cm² above the band gap of 1.14 eV, of which a film 500 nm thick on a mirror, with no reflection at its front, absorbs 32.4 by direct transitions. With only the radiative loss of a perfect absorber with that gap, a film's efficiency would be 25.0%.", "The remaining notes are on the crystal's structure and ground state.", "At its size, the gap in r²SCAN+rVV10 is typically 20 to 40% too narrow, by our tests, and can be under half the real one."]}, "run_times": {"this_property": ["HSE06 single point with band energies (7 atoms, 98 k-points, bands at 6 k-points): 24 s on 16 vCPUs (AMD EPYC).", "r²SCAN+rVV10 single point with independent-particle optics, 2 runs (7 atoms, 256 k-points): 20 s (1 k-point for the optics, 11 empty bands) and 3.9 min (31 empty bands) on 4 vCPUs (AMD EPYC).", "Together these used 23 vCPU-minutes."]}}